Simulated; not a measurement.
{"formula": "CoIrSn4", "space_group": "P4/mmm", "property": "optical response and colour of a metal", "method": {"name": "r²SCAN", "program": "dft", "known_error": "In our tests on 21 metals, its reflectance near 633 nm missed the measured one by 4 percentage points in the median, but by 19 to 28 in copper, TiN and AuAl₂, and in an earlier test by 38 in VN."}, "notes": ["The spectrum is that of independent particles, without local fields or spin–orbit coupling. The free electrons' damping isn't calculated, but taken as 0.1 eV. The transitions between bands are smeared by 0.1 eV, and their lifetimes, which would smooth peaks and dips, are left out.", "A reflectance is a flat surface's at normal incidence, and the colour is that of its mirror reflection in daylight. They and ε are means over polarisations. The film is free-standing and has that mean ε, and the sunlight is AM1.5G. The sphere is far smaller than the wavelength, and a value for a range is a mean over photon energy. The dip is the lowest clear local minimum from 390 to 750 nm, and its place is only rough.", "The lowest plasmon is taken as the first energy at which ε₁ rises through zero with an ε₂ under 2, or under 5 if that zero is sharp. The strongest peak of energy loss can lie far higher. Over 8 eV ε₁ often grazes zero, so the plasmon can be many eV wide, and another zero could have counted. Its energy hasn't been tested against measurement.", "The remaining notes are on the crystal's structure and ground state.", "r²SCAN puts the magnetic metals Cr, Fe and Co too low in energy beside many of their compounds, so one that has been made can seem unstable, most of all where that element is among its competing phases. r²SCAN puts grey tin, the reference for Sn, about 0.1 eV per atom too far below white tin, the metal (against the real difference in Mehl et al., arXiv:2010.07168). So a metal's formation energy can be about 0.1 eV too high for each Sn atom, as our fit to measured intermetallics also finds, with a wide scatter. That changes its energy above the hull only where elemental Sn is a competing phase."], "values": {"unscreened_plasma_energy_of_free_electrons_eV": 4.84, "least_unscreened_plasma_energy_over_polarisations_eV": 4.18, "polarisation_of_plasmon_and_onset": "across c", "lowest_plasmon_eV": 15.76, "interband_onset_eV": null, "reflectance_percent": {"450 nm": 47, "550 nm": 51, "633 nm": 49, "650 nm": 49}, "permittivity_at_633_nm": {"ε1": 3.2, "ε2": 18}, "dip_in_reflectance": {"wavelength_nm": 660, "reflectance_percent": 49}, "interband_ε2": {"0.5 eV": 67, "0.75 eV": 32, "1 eV": 22, "1.25 eV": 17, "1.5 eV": 17, "2 eV": 18, "3 eV": 12, "5 eV": 14}, "colour_CIELAB": {"L*": 77, "a*": -5, "b*": 3, "C*": 6}, "sunlight_absorbed_by_an_opaque_piece_percent": 43, "daylight_through_a_10_nm_film_percent": 24, "width_of_hyperbolic_range_eV": 0.0, "absorption_of_a_small_sphere_in_water_um2_per_um3": {"400 to 700 nm": 16, "700 to 1350 nm": 7.2}, "mean_interband_ε2_from_800_to_2500_nm": 27}, "structure": {"cell": {"a": 4.413, "c": 6.301}, "sites": [["Co", "1a", 0, 0, 0], ["Ir", "1d", 0.5, 0.5, 0.5], ["Sn", "4i", 0, 0.5, 0.24]], "relaxed_in": "r²SCAN", "starting_structure": "a calculated one from the Open Quantum Materials Database"}, "ground_state": {"method": "r²SCAN", "program": "dft", "energy_above_hull_meV_per_atom": 41, "magnetic_order": "none"}, "notes_on_the_results": {"notes": ["The free electrons' plasma energy is 4.84 eV (5.1 across c and 4.2 along c). The plasmon is given for light polarised across c, where the crystal conducts best. That polarisation's ε₁ first rises through zero at 1.51 eV, but with an ε₂ of 16 that is too damped to count as a plasmon. The lowest zero that is sharp, or has little loss, is the plasmon at 15.76 eV.", "Up to 8 eV, the mean ε₂ of the transitions between bands has a local peak of 16 at 4.7 eV. For light polarised across c, the ε₂ of the transitions between bands is already over 1 at 0.3 eV, the lowest energy that is looked at, so no onset is given. A clear window, in which it stays under 1 just above the plasmon, is looked for only where the plasmon lies under 5 eV.", "The absorption of a small sphere of it in water has no strong, clear peak between 0.5 and 5 eV, but rises to 39 μm² per μm³ by 5 eV. The sphere's plasmon needs ε₁ near −3.5 and a small ε₂.", "From 1.52 eV to 1.88 eV, ε₁ is negative for one polarisation and positive for another, and that is the widest of several such stretches. But to count as hyperbolic it has to be larger in size than ε₂ in both, and no such range is 0.05 eV wide. Within that stretch it comes nearest at 1.74 eV, where ε is 2.7 + 16i across c and −2.7 + 17i along c."]}, "run_times": {"this_property": ["r²SCAN single point with independent-particle optics (6 atoms, 490 k-points, 245-point k-mesh for the optics, 92 bands, k·p interpolation between the k-points): 53 s on 4 vCPUs (AMD EPYC)."]}}